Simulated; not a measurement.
{"formula": "Ba2Sr3Mg3", "space_group": "Immm", "property": "relaxed structure and formation energy", "method": {"name": "r²SCAN", "program": "dft", "known_error": "On alloys and other crystals with few anions or none in our tests, it missed measured formation enthalpies by 0.05 eV per atom and volumes by 1.5% on average. Its competing phases and elements may have used any of our builds. Put on one zero, their energies agreed within 0.13 meV per atom in nine of ten, but about one magnetic run in fifty ended in another state."}, "notes": ["A learned potential took the relaxation's first steps, and DFT finished it. No distortion of lower symmetry was looked for, except any that an order of spins or orbitals brings, so the crystal may be unstable against one.", "The hull is built from a list of measured and predicted phases of these elements, in the same method. Most of those were relaxed by a learned potential and then loosely by DFT, which in a few left the potential's cell as it was.", "The states at the Fermi level are averaged over about 0.1 eV.", "A label such as Sr1 counts that element's sites, in the structure's order.", "The formation energy is relative to bcc Ba, fcc Sr (ferromagnetic in r²SCAN, unlike the real metal; the moments lower that metal by about 8 meV per Sr atom) and hcp Mg.", "Our list of phases has no other structure of this formula, so none was compared."], "caution": "Some of these results are doubtful; see the notes after them.", "values": {"formation_energy_eV_per_atom": 0.001, "energy_above_hull_meV_per_atom": 70, "cohesive_energy_eV_per_atom": 1.82, "band_gap_eV": 0.0, "states_at_fermi_level_per_eV_per_atom": 0.74, "unenhanced_sommerfeld_coefficient_mJ_per_K2_per_mol_of_atoms": 1.75, "density_g_per_cm3": 2.93, "volume_Å3_per_atom": 43.29, "magnetic_order": "ferrimagnetic", "kind_of_order_is_decided_in_this_method": true, "net_moment_μB_per_formula_unit": 0.02, "dimensions_of_bonding": 3, "is_polar": false, "nearest_neighbours_Å": {"Sr–Mg": 3.6, "Ba–Mg": 3.71}, "neighbours": {"Ba": "2 Mg at 3.71 Å, 6 Ba (4 at 3.94 and 2 at 4.44 Å) and 4 Sr (2 at 4.22 and 2 at 4.58 Å)", "Sr1": "8 Mg (4 at 3.60 and 4 at 3.78 Å) and 4 Sr at 4.23 Å", "Sr2": "6 Mg (2 at 3.66 and 4 at 3.78 Å), 4 Ba (2 at 4.22 and 2 at 4.58 Å) and 4 Sr (2 at 4.23 and 2 at 4.44 Å)", "Mg1": "8 Sr (4 at 3.66 and 4 at 3.78 Å)", "Mg2": "6 Sr (2 at 3.60 and 4 at 3.78 Å) and 2 Ba at 3.71 Å"}, "lowest_mixture_of_other_formulas": [{"formula": "SrMg2", "space_group": "P6_3/mmc", "share_of_atoms": 0.562, "formation_energy_eV_per_atom": -0.111, "structure_is_from": "the Materials Project"}, {"formula": "Ba13Sr2", "space_group": "P-1", "share_of_atoms": 0.278, "formation_energy_eV_per_atom": -0.022, "structure_is_from": "Alexandria"}, {"formula": "BaSr17", "space_group": "C2/m", "share_of_atoms": 0.159, "formation_energy_eV_per_atom": -0.006, "structure_is_by_analogy": true}], "energy_above_that_mixture_meV_per_atom": 70}, "structure": {"cell": {"a": 4.435, "b": 6.128, "c": 25.483}, "sites": [["Ba", "4i", 0, 0, 0.2282], ["Sr", "2a", 0, 0, 0], ["Sr", "4j", 0.5, 0, 0.3856], ["Mg", "2c", 0.5, 0.5, 0], ["Mg", "4j", 0.5, 0, 0.1114]], "relaxed_in": "r²SCAN", "before_relaxation": {"source": "a calculated one from the Alexandria database", "space_group": "Immm", "cell": {"a": 4.383, "b": 6.166, "c": 25.188}, "sites": [["Ba", "4i", 0, 0, 0.2294], ["Sr", "2a", 0, 0, 0], ["Sr", "4j", 0.5, 0, 0.3846], ["Mg", "2c", 0.5, 0.5, 0], ["Mg", "4j", 0.5, 0, 0.1137]]}}, "notes_on_the_results": {"notes": ["DFT often gives a metal weak moments that the real one lacks, so this one's may not be real."]}, "run_times": {"relaxation_and_ground_state": ["The learned potential PET-MAD, first guess at the structure, which DFT may not use (8 atoms): 12 s on 4 vCPUs (AMD EPYC).", "r²SCAN single point, 4 runs (8 atoms): from 10 s (96 k-points, light settings) to 27 s (96 k-points, spin-polarised, light settings) on 4 vCPUs (AMD EPYC), summing to 88 s.", "r²SCAN relaxation, 4 runs (8 atoms): from 14 s (120 k-points, 7 steps) to 42 s (336 k-points, spin-polarised, 6 steps) on 16 vCPUs (AMD EPYC), summing to 97 s.", "r²SCAN single point with band energies (8 atoms, 336 k-points, bands at 120 k-points, spin-polarised): 45 s on 16 vCPUs (AMD EPYC).", "Together these used 45 vCPU-minutes."]}}